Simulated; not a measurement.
{"series": "Loss of X from AsCl2X as a radical, in the gas", "what_changes": "the ligand X", "about": "These values are gathered from the members' own records, and the series may have further members that aren't given here. A pair of members is compared in the methods that have both. The methods disagree on it if two put it in opposite orders, each by more than any stated margin, and it's otherwise too close to tell if one is within that margin. Signs are counted likewise. A percentage is null where the mean size is within the margin. Agreement between methods doesn't show that they're right.", "quantities": [{"quantity": "the reaction's enthalpy at 298 K, in kJ/mol", "methods_and_checks": ["Single points, in Gaussian bases, on PBE0-D3(BJ) structures, with shared vibrational and spin–orbit terms. CCSD(T) is in a triple-zeta basis, with MP2's correction to quadruple zeta. A member may never have been made. The check that follows covers only the members that are marked as within it. On 36 measured main-group bond enthalpies (nearly all to H, halogens or alkyls, and none of them to Ga or In), ωB97M-V is off by a mean of 10 kJ/mol (3.1%), and passes the marks that were set beforehand."], "members": [{"member": "AsHCl2 (X = H)", "note": "It's within the check.", "ωB97M-V": 271.4, "PBE0-D3(BJ)": 263.6, "r²SCAN-D4": 264.5, "ωB97M(2)": 275.6, "CCSD(T)": 275.2}, {"member": "AsMeCl2 (X = Me)", "note": "It's within the check.", "ωB97M-V": 262.9, "PBE0-D3(BJ)": 258.3, "r²SCAN-D4": 241.9, "ωB97M(2)": 270.5, "CCSD(T)": 262.8}, {"member": "AsEtCl2 (X = Et)", "note": "It's within the check.", "ωB97M-V": 253.2, "PBE0-D3(BJ)": 247.1, "r²SCAN-D4": 230.3, "ωB97M(2)": 263.3, "CCSD(T)": 257.8}, {"member": "As(nPr)Cl2 (X = nPr, propyl)", "note": "It's within the check.", "ωB97M-V": 254.6, "PBE0-D3(BJ)": 248.7, "r²SCAN-D4": 231.9, "ωB97M(2)": 265.1, "CCSD(T)": 259.9}, {"member": "As(iPr)Cl2 (X = iPr, isopropyl)", "note": "It's within the check.", "ωB97M-V": 244.6, "PBE0-D3(BJ)": 236.3, "r²SCAN-D4": 219.8, "ωB97M(2)": 257.2, "CCSD(T)": 253.2}, {"member": "As(iBu)Cl2 (X = iBu, isobutyl)", "note": "It's within the check.", "ωB97M-V": 256.7, "PBE0-D3(BJ)": 250.5, "r²SCAN-D4": 233.5, "ωB97M(2)": 267.1, "CCSD(T)": 261.9}, {"member": "As(tBu)Cl2 (X = tBu, tert-butyl)", "note": "It's within the check.", "ωB97M-V": 240.2, "PBE0-D3(BJ)": 228.4, "r²SCAN-D4": 212.4, "ωB97M(2)": 254.5, "CCSD(T)": 251.4}, {"member": "As(CF3)Cl2 (X = CF3, trifluoromethyl)", "note": "It's within the check.", "ωB97M-V": 238.7, "PBE0-D3(BJ)": 221.8, "r²SCAN-D4": 217.5, "ωB97M(2)": 241.6, "CCSD(T)": 236.7}, {"member": "As(vinyl)Cl2 (X = vinyl, vinyl)", "ωB97M-V": 291.9, "PBE0-D3(BJ)": 286.6, "r²SCAN-D4": 270.5, "ωB97M(2)": 301.9, "CCSD(T)": 294.3}, {"member": "AsPhCl2 (X = Ph)", "ωB97M-V": 300.7, "PBE0-D3(BJ)": 293.6, "r²SCAN-D4": 276.1, "ωB97M(2)": 312.0, "CCSD(T)": 304.2}, {"member": "As(SiH3)Cl2 (X = SiH3, silyl)", "note": "It's within the check.", "ωB97M-V": 237.0, "PBE0-D3(BJ)": 231.4, "r²SCAN-D4": 219.4, "ωB97M(2)": 241.3, "CCSD(T)": 236.8}, {"member": "As(SiMe3)Cl2 (X = SiMe3, trimethylsilyl)", "note": "It's within the check.", "ωB97M-V": 268.7, "PBE0-D3(BJ)": 258.6, "r²SCAN-D4": 246.1, "ωB97M(2)": 272.1, "CCSD(T)": 267.9}, {"member": "AsFCl2 (X = F)", "note": "It's within the check.", "ωB97M-V": 438.6, "PBE0-D3(BJ)": 427.6, "r²SCAN-D4": 439.1, "ωB97M(2)": 441.4, "CCSD(T)": 431.9}, {"member": "AsCl3 (X = Cl)", "note": "It's within the check.", "ωB97M-V": 305.9, "PBE0-D3(BJ)": 308.0, "r²SCAN-D4": 309.4, "ωB97M(2)": 307.1, "CCSD(T)": 297.3}, {"member": "AsCl2Br (X = Br)", "note": "It's within the check.", "ωB97M-V": 238.4, "PBE0-D3(BJ)": 252.3, "r²SCAN-D4": 254.1, "ωB97M(2)": 250.5, "CCSD(T)": 244.3}, {"member": "AsCl2I (X = I)", "note": "It's within the check.", "ωB97M-V": 171.7, "PBE0-D3(BJ)": 190.9, "r²SCAN-D4": 188.0, "ωB97M(2)": 187.5, "CCSD(T)": 183.1}, {"member": "AsCl2(NCO) (X = NCO, isocyanato)", "ωB97M-V": 311.5, "PBE0-D3(BJ)": 312.8, "r²SCAN-D4": 304.9, "ωB97M(2)": 322.7, "CCSD(T)": 311.6}, {"member": "AsCl2(NH2) (X = NH2, amido)", "ωB97M-V": 290.6, "PBE0-D3(BJ)": 284.5, "r²SCAN-D4": 275.2, "ωB97M(2)": 298.5, "CCSD(T)": 287.4}, {"member": "AsCl2(NHMe) (X = NHMe, methylamido)", "ωB97M-V": 269.9, "PBE0-D3(BJ)": 262.5, "r²SCAN-D4": 251.5, "ωB97M(2)": 281.1, "CCSD(T)": 273.1}, {"member": "AsCl2(NHtBu) (X = NHtBu, tert-butylamido)", "ωB97M-V": 272.8, "PBE0-D3(BJ)": 266.5, "r²SCAN-D4": 254.9, "ωB97M(2)": 284.1, "CCSD(T)": 276.2}, {"member": "AsCl2(NMe2) (X = NMe2, dimethylamido)", "ωB97M-V": 248.2, "PBE0-D3(BJ)": 240.8, "r²SCAN-D4": 228.9, "ωB97M(2)": 262.4, "CCSD(T)": 256.2}, {"member": "AsCl2(NEtMe) (X = NEtMe, ethylmethylamido)", "ωB97M-V": 246.0, "PBE0-D3(BJ)": 239.1, "r²SCAN-D4": 226.5, "ωB97M(2)": 260.6, "CCSD(T)": 254.9}, {"member": "AsCl2(NEt2) (X = NEt2, diethylamido)", "ωB97M-V": 243.6, "PBE0-D3(BJ)": 236.7, "r²SCAN-D4": 223.6, "ωB97M(2)": 257.8, "CCSD(T)": 252.8}, {"member": "AsCl2(NiPr2) (X = NiPr2, diisopropylamido)", "ωB97M-V": 244.7, "PBE0-D3(BJ)": 236.3, "r²SCAN-D4": 221.4, "ωB97M(2)": 256.4, "CCSD(T)": 249.7}, {"member": "AsCl2(hmds) (X = hmds, bis(trimethylsilyl)amido)", "ωB97M-V": 311.0, "PBE0-D3(BJ)": 304.4, "r²SCAN-D4": 286.8, "ωB97M(2)": 323.4, "CCSD(T)": 317.7}, {"member": "AsCl2(OH) (X = OH, hydroxo)", "ωB97M-V": 353.0, "PBE0-D3(BJ)": 344.6, "r²SCAN-D4": 345.4, "ωB97M(2)": 361.0, "CCSD(T)": 350.7}, {"member": "AsCl2(OMe) (X = OMe, methoxo)", "ωB97M-V": 303.6, "PBE0-D3(BJ)": 291.5, "r²SCAN-D4": 289.0, "ωB97M(2)": 317.0, "CCSD(T)": 312.3}, {"member": "AsCl2(OEt) (X = OEt, ethoxo)", "ωB97M-V": 304.4, "PBE0-D3(BJ)": 292.3, "r²SCAN-D4": 289.6, "ωB97M(2)": 319.1, "CCSD(T)": 315.1}, {"member": "AsCl2(OiPr) (X = OiPr, isopropoxo)", "ωB97M-V": 314.5, "PBE0-D3(BJ)": 301.9, "r²SCAN-D4": 298.8, "ωB97M(2)": 327.9, "CCSD(T)": 322.8}, {"member": "AsCl2(OtBu) (X = OtBu, tert-butoxo)", "ωB97M-V": 300.2, "PBE0-D3(BJ)": 288.8, "r²SCAN-D4": 284.7, "ωB97M(2)": 312.8, "CCSD(T)": 307.9}, {"member": "AsCl2(SH) (X = SH, sulfanyl)", "ωB97M-V": 240.9, "PBE0-D3(BJ)": 245.1, "r²SCAN-D4": 240.4, "ωB97M(2)": 246.4, "CCSD(T)": 238.4}, {"member": "AsCl2(SMe) (X = SMe, methanethiolato)", "ωB97M-V": 236.9, "PBE0-D3(BJ)": 239.6, "r²SCAN-D4": 234.2, "ωB97M(2)": 244.5, "CCSD(T)": 238.3}], "agreement": {"margin": 4.0, "all methods": {"on_each_member's_sign": {"agree": 32, "disagree": 0}, "on_each_pair's_order": {"agree": 394, "disagree": 41, "too_close_to_tell": 61}}, "PBE0-D3(BJ) against ωB97M-V": {"on_each_member's_sign": {"agree": 32, "disagree": 0}, "on_each_pair's_order": {"agree": 427, "disagree": 9, "too_close_to_tell": 60}, "mean_difference": -5.5, "mean_absolute_difference_as_percent_of_the_mean_size": 3.0, "mean_absolute_difference_in_changes_between_members_as_percent_of_their_mean_size": 15.4}, "r²SCAN-D4 against ωB97M-V": {"on_each_member's_sign": {"agree": 32, "disagree": 0}, "on_each_pair's_order": {"agree": 409, "disagree": 23, "too_close_to_tell": 64}, "mean_difference": -14.3, "mean_absolute_difference_as_percent_of_the_mean_size": 6.0, "mean_absolute_difference_in_changes_between_members_as_percent_of_their_mean_size": 25.2}, "ωB97M(2) against ωB97M-V": {"on_each_member's_sign": {"agree": 32, "disagree": 0}, "on_each_pair's_order": {"agree": 439, "disagree": 2, "too_close_to_tell": 55}, "mean_difference": 9.92, "mean_absolute_difference_as_percent_of_the_mean_size": 3.6, "mean_absolute_difference_in_changes_between_members_as_percent_of_their_mean_size": 9.7}, "CCSD(T) against ωB97M-V": {"on_each_member's_sign": {"agree": 32, "disagree": 0}, "on_each_pair's_order": {"agree": 433, "disagree": 2, "too_close_to_tell": 61}, "mean_difference": 3.65, "mean_absolute_difference_as_percent_of_the_mean_size": 1.9, "mean_absolute_difference_in_changes_between_members_as_percent_of_their_mean_size": 12.5}}}, {"quantity": "the length of the bond that breaks, in Å", "methods_and_checks": ["Relaxed in PBE0-D3(BJ), in the DFT code. On 33 measured gas-phase bond lengths, PBE0-D3(BJ) is off by a mean of 0.009 Å (0.5%), and passes the marks that were set beforehand."], "members": [{"member": "AsHCl2 (X = H)", "PBE0-D3(BJ)": 1.527}, {"member": "AsMeCl2 (X = Me)", "PBE0-D3(BJ)": 1.947}, {"member": "AsEtCl2 (X = Et)", "PBE0-D3(BJ)": 1.962}, {"member": "As(nPr)Cl2 (X = nPr, propyl)", "PBE0-D3(BJ)": 1.96}, {"member": "As(iPr)Cl2 (X = iPr, isopropyl)", "PBE0-D3(BJ)": 1.977}, {"member": "As(iBu)Cl2 (X = iBu, isobutyl)", "PBE0-D3(BJ)": 1.962}, {"member": "As(tBu)Cl2 (X = tBu, tert-butyl)", "PBE0-D3(BJ)": 1.994}, {"member": "As(CF3)Cl2 (X = CF3, trifluoromethyl)", "PBE0-D3(BJ)": 2.036}, {"member": "As(vinyl)Cl2 (X = vinyl, vinyl)", "PBE0-D3(BJ)": 1.927}, {"member": "AsPhCl2 (X = Ph)", "PBE0-D3(BJ)": 1.937}, {"member": "As(SiH3)Cl2 (X = SiH3, silyl)", "PBE0-D3(BJ)": 2.395}, {"member": "As(SiMe3)Cl2 (X = SiMe3, trimethylsilyl)", "PBE0-D3(BJ)": 2.411}, {"member": "AsFCl2 (X = F)", "PBE0-D3(BJ)": 1.729}, {"member": "AsCl3 (X = Cl)", "PBE0-D3(BJ)": 2.168}, {"member": "AsCl2Br (X = Br)", "PBE0-D3(BJ)": 2.329}, {"member": "AsCl2I (X = I)", "PBE0-D3(BJ)": 2.548}, {"member": "AsCl2(NCO) (X = NCO, isocyanato)", "PBE0-D3(BJ)": 1.831}, {"member": "AsCl2(NH2) (X = NH2, amido)", "PBE0-D3(BJ)": 1.812}, {"member": "AsCl2(NHMe) (X = NHMe, methylamido)", "PBE0-D3(BJ)": 1.802}, {"member": "AsCl2(NHtBu) (X = NHtBu, tert-butylamido)", "PBE0-D3(BJ)": 1.8}, {"member": "AsCl2(NMe2) (X = NMe2, dimethylamido)", "PBE0-D3(BJ)": 1.806}, {"member": "AsCl2(NEtMe) (X = NEtMe, ethylmethylamido)", "PBE0-D3(BJ)": 1.804}, {"member": "AsCl2(NEt2) (X = NEt2, diethylamido)", "PBE0-D3(BJ)": 1.796}, {"member": "AsCl2(NiPr2) (X = NiPr2, diisopropylamido)", "PBE0-D3(BJ)": 1.787}, {"member": "AsCl2(hmds) (X = hmds, bis(trimethylsilyl)amido)", "PBE0-D3(BJ)": 1.807}, {"member": "AsCl2(OH) (X = OH, hydroxo)", "PBE0-D3(BJ)": 1.752}, {"member": "AsCl2(OMe) (X = OMe, methoxo)", "PBE0-D3(BJ)": 1.743}, {"member": "AsCl2(OEt) (X = OEt, ethoxo)", "PBE0-D3(BJ)": 1.741}, {"member": "AsCl2(OiPr) (X = OiPr, isopropoxo)", "PBE0-D3(BJ)": 1.736}, {"member": "AsCl2(OtBu) (X = OtBu, tert-butoxo)", "PBE0-D3(BJ)": 1.729}, {"member": "AsCl2(SH) (X = SH, sulfanyl)", "PBE0-D3(BJ)": 2.23}, {"member": "AsCl2(SMe) (X = SMe, methanethiolato)", "PBE0-D3(BJ)": 2.209}]}]}